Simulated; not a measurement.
{"formula": "MgF2", "space_group": "Imma", "property": "orbital make-up of the electronic states", "method": {"name": "r²SCAN, with Löwdin's projections of the states", "program": "our DFT code", "known_error": "In our tests on 61 crystals, our DFT code and VASP agreed within 0.05 eV on a centre and 1 point on a share nine times in ten, but another choice of orbitals often changes a share by 10 to 60% of itself, and typically moves a centre by 0.1 eV, or by 0.3 for an early metal's d and 0.7 for a metal's p."}, "notes": ["Our DFT code projects the states on free atoms' orbitals, made orthogonal by Löwdin's method, and our own script averages over energy, so counts and shares are approximate.", "A shell's centre is the mean energy of the middle 80% of its filled states, over all its element's atoms, and its marks are the means around their 10% and 90% points. Its count includes its share of the bonds, so a formally empty shell has one too.", "What a shell has below the lowest energy that is counted, as in the 2s bands of N, O and F, is left out, so its count can be short.", "Energies are from the valence-band top, and states are counted down to −12 eV. A shell may have gaps between its marks, so its centre is a mean and needn't be a level. Weight in a distant band can pull a mark far out, and the centre too.", "The shares of the highest filled and the lowest empty state are means over any states that are degenerate with them. Those within 0.3 eV can differ, since a flatter band nearby can outweigh that state.", "The remaining notes are on the crystal's structure and ground state.", "The gap of a halide in r²SCAN is typically 25 to 35% too narrow, by our tests."], "caution": "Some of these results are doubtful; see the notes after them.", "structure": {"cell": {"a": 3.861, "b": 6.355, "c": 8.817}, "sites": [["Mg", "4e", 0, 0.25, 0.1109], ["F", "4a", 0, 0, 0], ["F", "4e", 0, 0.25, 0.3383]], "relaxed_in": "r²SCAN", "starting_structure": "a calculated one from the Alexandria database"}, "values": {"filled_shells": {"F 2p": {"electrons_per_atom": 5.9, "centre_eV": -1.15, "lower_mark_eV": -2.7, "upper_mark_eV": -0.2}}, "shares_within_0.3_eV_of_the_valence_band_top_percent": {"F 2p": 99, "the rest": 1}, "shares_within_0.3_eV_of_the_conduction_band_bottom_percent": {"F 2p": 1, "the rest": 99}, "shares_of_the_highest_filled_state_percent": {"F 2p": 100}, "shares_of_the_lowest_empty_state_percent": {"the rest": 100}}, "ground_state": {"method": "r²SCAN", "program": "our DFT code", "energy_above_hull_meV_per_atom": 161, "magnetic_order": "none"}, "notes_on_the_results": {"notes": ["The rest of the states lies in shells that aren't named, such as most elements' outer s, or in no orbital, as between the atoms. At the conduction-band bottom it is so large that the named shells are a poor description. Most metals' empty p shells aren't projected on, so their neighbours' counts and shares take in part of that weight.", "The remaining notes are on the crystal's structure and ground state.", "The crystal lies 161 meV per atom above another structure of this formula, one from the Materials Project in space group P4_2/mnm."]}, "run_times": {"this_property": ["Our DFT code, r²SCAN single point with density of states (6 atoms, 8×8×8 k-mesh, 17×17×17 k-mesh for the density of states): 12 s on 16 vCPUs (AMD EPYC)."]}}